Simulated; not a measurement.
{"formula": "YNi4Cd", "space_group": "F-43m", "property": "plasma frequency and Fermi velocity", "method": {"name": "r²SCAN", "program": "The DFT code and BoltzTraP2 26.3.1", "known_error": "In our tests on 28 metals, its plasma frequencies missed the measured ones by 13% in the median and were mostly too high, most of all in the magnets Fe and FeSn, at 1.7 and 2.6 times the measured."}, "notes": ["BoltzTraP2 interpolated the bands from 84 irreducible k-points. The sums over the Fermi surface are at 300 K, without spin–orbit coupling. The plasma frequency is Drude's, unscreened. All electrons are taken to have one mean free path λ, which isn't calculated. Correlations that make electrons heavier are left out.", "These are the figures of the magnetic order that is given, and can change much with that order."], "caution": "The crystal's structure or ground state is in some doubt; see the notes after the results.", "values": {"plasma_frequency_eV": 3.38, "rms_fermi_velocity_1e5_m_per_s": 3.6, "resistivity_times_mean_free_path_1e-16_ohm_m2": 16.4, "spin_polarisation_of_current_percent": -30}, "structure": {"cell": {"a": 6.97}, "sites": [["Y", "4a", 0, 0, 0], ["Ni", "16e", 0.6238, 0.6238, 0.6238], ["Cd", "4c", 0.25, 0.25, 0.25]], "relaxed_in": "r²SCAN", "starting_structure": "a calculated one from the Open Quantum Materials Database"}, "ground_state": {"method": "r²SCAN", "program": "dft", "energy_above_hull_meV_per_atom": 0, "magnetic_order": "ferromagnetic", "kind_of_order_is_decided_in_this_method": false}, "notes_on_the_results": {"notes": ["The mean plasma frequency is 2.00 eV for the majority spin and 2.73 eV for the minority spin, which add in squares. In these sums the two spins have 0.16 and 0.32 states per eV and atom, with root-mean-square velocities of 3.67 and 3.56 × 10⁵ m/s. With one relaxation time, the current's spin polarisation is 30%, in favour of the minority spin.", "The remaining notes are on the crystal's structure and ground state.", "The magnetic order is undecided, since the lowest states are too close to rank with confidence. DFT often gives a metal weak moments that the real one lacks, so this one's may not be real."]}, "run_times": {"this_property": ["r²SCAN single point with band energies, 2 runs (6 atoms, 1,024 k-points, spin-polarised): 25 s (bands at 84 k-points) and 28 s (bands at 45 k-points) on 4 vCPUs (AMD EPYC).", "r²SCAN single point with band energies (6 atoms, 1,024 k-points, bands at 320 k-points, spin-polarised): 19 s on 16 vCPUs (AMD EPYC).", "BoltzTraP2, band interpolation and Boltzmann transport, 2 runs (6 atoms, 12 bands): 6 s (45 irreducible k-points) and 7 s (84 irreducible k-points) on 4 vCPUs (AMD EPYC).", "Together these used 9.5 vCPU-minutes."]}}